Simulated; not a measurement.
{"formula": "MgCdTe2", "space_group": "Pmc2_1", "property": "barrier to an ion's migration", "of": {"ion": "Mg", "charge": 2, "mechanism": "interstitial", "path": "the easiest that leads in all three directions"}, "method": {"name": "r²SCAN+rVV10 in a supercell, on paths from nudged elastic bands in the learned potential PET-MAD", "program": "The DFT code, with UPET 0.3.1 and ASE 3.30 for the paths", "known_error": "For insulators' own interstitials we have compared only four barriers with measurements, and plain r²SCAN was 0.2 to 0.4 eV too low for F in three fluorites, and 0.06 for Ag in AgBr."}, "notes": ["The barrier is the least energy, above the lowest form of one isolated interstitial, at which the hops that were found join into one network in three directions. The energy to make the interstitial, its binding to other defects, and zero-point motion are left out.", "The supercell has 48 atoms and repeats every 10.9 Å, with the crystal's lattice held. The interstitial is made by adding Mg²⁺, against a uniform background charge, so no polaron goes with it.", "The potential's own figures, the hops' lengths, the neighbours at the saddle and the size corrections come from structures that the learned potential PET-MAD relaxed and DFT didn't. The potential was trained on r²SCAN, and has no notion of charge.", "Each energy has its own size correction, for the strain between the defect and its periodic copies, which the potential finds in a cell of 288 atoms.", "DFT starts each form from the potential's structure, and can relax it into another, so two forms with one energy in DFT may have become the same.", "The search follows a limited number of forms and hops, and can miss a lower path.", "Fixed settings of the search for hops, unless a run says otherwise: BFGS relaxes the defect's forms to 0.015 eV/Å or for 150 steps, whichever comes first. Each hop is first relaxed halfway along, in up to 5 of the roomiest ways past the atoms in between. Only hops that may bear on a barrier, and a few more, get a band, by one of those ways. Another way gets one only if its middle lies below that band's top, so a lower way can be missed. A band starts with 5 to 9 images between its ends, and has springs of 1 eV/Å² and the improved tangent. FIRE moves it to 0.3 eV/Å or for 25 steps, and then, with its top image climbing and looser limits for the others, to 0.04 eV/Å or for 80 steps. A band that passes a resting place is split there. A top image that hasn't settled is then moved on its own, by BFGS. A hop is given up if its ends relax to other places, if over 0.12 eV/Å is left on its top image, or if an atom jumps over 2.2 Å between images. In a larger cell BFGS relaxes each form and saddle to 0.01 eV/Å or for 110 steps, with a saddle kept from moving along its unstable mode, or along its band if none is found. It counts as lost there if its fastest atom's distance to one of its 4 nearest neighbours changes by over 0.3 Å. Any band still running 120 minutes into the search is stopped, and so is any relaxation at 180 minutes.", "Fixed settings of the denser bands in PET-MAD: up to 12 hops that still have no saddle, and may decide the easiest path or the barrier that was asked for, get such bands from two starts, and keep the lower. Those have 7 to 35 images between their ends, whatever number the run has set, and springs of 5 eV/Å². FIRE moves them whole for up to 250 steps, and only then do their top images climb, by BFGS. They are given up 220 minutes into the search, and in this potential the search's other two limits on time are 180 minutes longer than usual.", "Fixed settings of DFT's correction of a hop: it takes up to 10 quasi-Newton steps, which start from the potential's force constants and move no atom over 0.2 Å. They end once the next is predicted to change the energy by under 0.02 eV, or 0.06 after the last that is allowed, and that change is added. A saddle whose first forces reach 0.15 eV/Å (rms) is also tested by a step off it, if any step is left.", "The values leave out spin–orbit coupling.", "The remaining notes are on the crystal's structure and ground state.", "The gap in r²SCAN+rVV10 is typically 20 to 30% too narrow, by our tests.", "With spin–orbit coupling a gap in r²SCAN+rVV10 is usually too narrow, so it needn't be nearer the real one than the gap without."], "caution": "Some of these results are doubtful; see the notes after them.", "structure": {"cell": {"a": 4.588, "b": 7.908, "c": 7.498}, "sites": [["Mg", "2a", 0, 0.1665, 0], ["Cd", "2b", 0.5, 0.3332, 0.4986], ["Te", "2a", 0, 0.1639, 0.6283], ["Te", "2b", 0.5, 0.3293, 0.1211]], "relaxed_in": "r²SCAN+rVV10", "starting_structure": "a calculated one from the Alexandria database"}, "values": {"barrier_in_all_three_directions_eV": 0.49, "hops_calculated_in_DFT": [{"between": "form B and form C", "length_Å": 2.66, "saddle_above_the_lowest_form_eV": 0.42}, {"between": "form B and form B", "length_Å": 3.75, "direction": "along c", "saddle_above_the_lowest_form_eV": 0.43}, {"between": "form B and form D", "atoms_move_in_step": false, "atoms_move_by_Å": [2.91, 2.46], "saddle_above_the_lowest_form_eV": 0.46}, {"between": "form B and form A", "atoms_move_in_step": false, "atoms_move_by_Å": [3.65, 2.96], "saddle_above_the_lowest_form_eV": 0.47}, {"between": "form A and form C", "length_Å": 2.75, "direction": "in the bc plane", "saddle_above_the_lowest_form_eV": 0.48}, {"between": "form A and form A", "length_Å": 3.75, "direction": "along c", "saddle_above_the_lowest_form_eV": 0.49}, {"between": "form B and form A", "atoms_move_by_Å": [2.97, 2.9], "saddle_above_the_lowest_form_eV": 0.5}, {"between": "form B and form A", "atoms_move_in_step": false, "atoms_move_by_Å": [3.6, 2.9], "saddle_above_the_lowest_form_eV": 0.54}, {"between": "form A and form C", "atoms_move_in_step": false, "atoms_move_by_Å": [3.6, 3.13], "saddle_above_the_lowest_form_eV": 0.54}, {"between": "form A and form A", "atoms_move_in_step": false, "atoms_move_by_Å": [3.6, 2.96], "saddle_above_the_lowest_form_eV": 0.54}, {"between": "form B and form A", "length_Å": 4.52, "direction": "along ⟨110⟩", "saddle_above_the_lowest_form_eV": 0.54}, {"between": "form A and form A", "atoms_move_in_step": false, "atoms_move_by_Å": [3.6, 2.96], "saddle_above_the_lowest_form_eV": 0.54}], "energy_above_the_lowest_form_eV": {"form B": 0.0, "form A": 0.01}, "neighbours_of_the_moving_ion": {"at_the_limiting_saddle": "3 Te at 2.69 to 2.73 Å and 1 Cd at 3.00 Å", "nearest_other_atom_there": "Mg at 3.05 Å", "nearest_Te_there_had_they_not_moved": "2.64 to 2.72 Å"}, "size_correction_in_the_barrier_eV": -0.03, "by_the_learned_potential_alone": {"barrier_in_all_three_directions_eV": 0.55, "energies_along_the_limiting_hop_without_size_correction_eV": [0.0, 0.13, 0.33, 0.53, 0.59, 0.45, 0.25, 0.08, 0.0], "limiting_hop_bows_by_Å": 0.0}}, "ground_state": {"method": "r²SCAN+rVV10", "program": "dft", "energy_above_hull_meV_per_atom": 4, "magnetic_order": "none"}, "notes_on_the_results": {"notes": ["As the potential relaxes it, without DFT, the interstitial can rest in several forms. Form A is at (0.50, 0.01, 0.33), with 6 Te at 2.97 to 3.31 Å, 2 Cd at 3.17 to 3.70 Å and 4 Mg at 3.22 to 3.70 Å. Form B, which is 0.07 eV higher, is at (0.00, 0.50, 0.34), with 6 Te at 2.98 to 3.38 Å, 2 Cd at 3.21 Å and 2 Mg at 3.20 to 3.71 Å. Form C, which is 0.17 eV higher, is at (0.50, 0.66, 0.28), with 4 Te at 2.68 to 2.83 Å and 1 Cd at 2.77 Å. Form D, which is 0.27 eV higher, is a pair of Mg atoms 3.50 Å apart, in place of one on a site of Mg.", "The potential's figures are counted from its own lowest form, which it puts 0.07 eV below the one that is lowest in r²SCAN+rVV10.", "For the lowest interstitial, the limiting saddle, the other form and 9 of the other saddles, DFT's energy is that of a structure which the potential relaxed and DFT didn't, since DFT's forces on it were already small.", "On the potential's interstitial and saddle, r²SCAN+rVV10 found forces of 0.05 eV/Å (rms), for which the change from relaxing, under 0.02 eV, was only estimated.", "Of 40 candidate hops, the potential has a finished band for 37. The search dropped 2 of the 40 beforehand, for lying over about 5 eV halfway or for sliding to another resting place. With no correction for the cell's size, it has the limiting hop's top at 0.59 eV. The lowest hops that this calculation left to the potential are one from form B to form D, of 1.55 Å in the bc plane, with its top at 0.34 eV; one from form A to form A, in which 2 atoms move together, by 2.97 and 2.96 Å, at 0.64 eV; one from form A to form A, of 4.59 Å along a, at 0.66 eV. Those with no finished band include one from form A to form D, in which 2 atoms move, by 2.73 and 2.46 Å, whose roughly relaxed middle lies at 0.82 eV.", "The easiest path, which crosses the crystal along a, takes 0.42 eV, by a calculation that rests partly on structures which only the potential relaxed.", "In the supercell the potential has 0.52 eV for the saddle that limits its own easiest path, and on the same structures, with no atom moved, a second potential, PET-OMat, has 0.70 eV."]}, "run_times": {"this_property": ["The learned potential PET-MAD, relaxations and nudged elastic bands for an interstitial's hops, then single points of the smaller cell in PET-OMat (49 atoms, at least 37 paths, minima and saddles relaxed again with 289 atoms): 70 min on 16 vCPUs (AMD EPYC).", "The learned potential PET-MAD, finite-difference Hessian to precondition DFT's steps, 14 runs (49 atoms): 27 to 50 s each on 4 vCPUs, summing to 9.1 min.", "r²SCAN+rVV10 single point, 15 runs (49 atoms, 1 k-point, charged cell): 26 to 40 s each on 4 vCPUs (AMD EPYC), summing to 8.0 min.", "r²SCAN+rVV10 single point (49 atoms, 1 k-point, charged cell): 32 s on 4 vCPUs (AMD EPYC).", "Together these used 20 vCPU-hours."]}}